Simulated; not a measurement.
{"material": "YPt₂ on SiGe(110)", "family": "metallic compounds on silicon and germanium", "design": {"semiconductor": "SiGe", "face": "(110)", "contact": "YPt2"}, "name": "YPt₂ on SiGe(110)", "semiconductor": "SiGe", "semiconductor_face": "(110)", "contact": "YPt2", "contact_structure": "relaxed from COD 2310882", "contact_space_group": "Fd-3m", "spin": "none, so any magnetic order is left out", "terminating_element": null, "segregated_element": null, "method": "Periodic cells of alternating semiconductor and contact, each with two interfaces and its own orientation of the contact, which takes the strain. The learned potential PET-MAD chose each cell's endings and arrangement. Our DFT code then relaxed all but the semiconductor's middle in r²SCAN (PAW, 480 eV). A barrier joins r²SCAN's Fermi level to the bulk's HSE06 band edges through the electrostatic potential in that middle, with spin–orbit coupling in the valence edge. It and the interface energy are means of the cell's two interfaces. The interface energy is against the bulk semiconductor and the strained contact, whose strain energy is the learned potential's, at the chemical potentials given, which are in the middle of any range that is left free, and against the pure element for any added atoms. That with no reservoir has each cell at the potentials that favour it least, of those that the two crystals allow. A relaxation has settled once its forces are under 0.12 eV/Å and the next step promises under 0.03 eV, or once they are under 0.35 eV/Å and two steps have gained under 0.03 eV.", "check_against_measurements": {"summary": "This method failed its comparison with measurements on such contacts. Against published barriers of 12 compound contacts on Si and Ge, half of them sputtered nitrides and most with one reading, it was 0.30 eV off (root mean square). The difference between two contacts was 0.36 eV off, which is worse than the 0.26 eV of predicting none, and had the right sign in only 7 of 18 pairs that differ by 0.2 eV or more. Three of the nitrides, including the worst miss, had an amorphous layer at the interface, which the calculation lacks, but it fails without them too. SiGe and interface energies are unchecked. So these values are this method's, and aren't known to be a real contact's.", "properties": {}}, "notes": ["every interface is clean and at 0 K; the search lets the outer 3 to 4 Å of each crystal mix, which for a reactive metal can take up most or all of the contact, as that may be only 11 Å thick", "the search is short and can miss the lowest arrangement, and the barriers have no image lowering or band bending", "the k-mesh is shifted to leave out the zone's centre, so states at a band's very edge aren't sampled; a negative barrier means that the Fermi level lies in the band, and its size is rough", "VASP supplied the band edges' small steps from the k-mesh to the true extrema, and the spin–orbit shift", "SiGe is an ordered crystal, which stands for the alloy with equal parts"], "caution": "Some of these results are doubtful; see the notes after them.", "electron_barrier_eV": 0.58, "hole_barrier_eV": 0.45, "hse06_band_gap_eV": 1.03, "interface_energy_J_per_m2": 0.14, "interface_energy_with_no_reservoir_J_per_m2": 0.43, "values_are": "means over the cells", "cells_without_a_result": 0, "barrier_standard_error_eV": 0.11, "barrier_standard_error_is": "from the difference between a cell's two interfaces", "chemical_potentials_against_the_elements_eV": {"Si": 0.01, "Ge": 0.01, "Y": -1.79, "Pt": -0.89}, "cells": [{"contact_face": "(110)", "contact_strains_percent": [2.5, 2.5], "area_angstrom2": 43.5, "formula": "Ge28Pt21Si28Y11", "electron_barrier_eV": 0.69, "hole_barrier_eV": 0.35, "interface_energy_J_per_m2": -0.06, "rough_electron_barriers_at_the_semiconductors_upper_and_lower_faces_from_the_field_in_its_middle_eV": [0.86, 0.51], "k_mesh": [6, 4, 1], "largest_force_eV_per_angstrom": 0.099, "relaxation_settled": true, "thickest_mixed_layer_angstrom": 2.2, "contact_atoms": 32, "contact_atoms_over_3.6_angstrom_from_the_semiconductors": 13, "structure_from_the_learned_potential": {"lattice_angstrom": [[0.0, 5.545, 0.0], [-7.841, 0.0, 0.0], [-2.909, -0.062, 40.896]], "species": ["Y", "Pt", "Pt", "Y", "Pt", "Pt", "Ge", "Si", "Si", "Y", "Pt", "Y", "Pt", "Ge", "Ge", "Si", "Ge", "Si", "Si", "Ge", "Si", "Ge", "Si", "Si", "Ge", "Ge", "Si", "Si", "Ge", "Ge", "Si", "Si", "Ge", "Ge", "Si", "Si", "Ge", "Ge", "Si", "Si", "Ge", "Ge", "Si", "Si", "Ge", "Ge", "Si", "Si", "Ge", "Ge", "Ge", "Si", "Si", "Ge", "Ge", "Ge", "Si", "Si", "Ge", "Si", "Si", "Ge", "Ge", "Pt", "Si", "Y", "Pt", "Si", "Pt", "Ge", "Y", "Y", "Pt", "Pt", "Pt", "Pt", "Y", "Pt", "Y", "Pt", "Pt", "Pt", "Y", "Pt", "Y", "Pt", "Pt", "Pt"], "cartesian_positions_angstrom": [[-0.948, 0.791, -16.097], [-3.783, 5.016, -16.108], [-3.829, 2.157, -15.761], [-6.634, 3.503, -15.797], [-1.521, 3.35, -14.574], [-6.042, 0.532, -14.438], [-4.206, 3.903, -13.923], [-0.337, 5.133, -13.541], [-7.729, 1.974, -13.278], [-2.864, 1.068, -12.958], [-5.478, 2.281, -12.222], [-5.982, 4.929, -11.749], [-0.894, 3.658, -11.658], [-3.366, 3.793, -11.453], [-1.808, 1.612, -9.931], [-0.256, 5.312, -9.89], [-5.94, 1.431, -9.886], [-3.827, 0.111, -9.802], [-5.884, 2.805, -7.901], [-3.874, 4.175, -7.87], [-1.944, 2.751, -7.823], [-0.023, 4.168, -7.806], [-3.931, -0.009, -5.888], [0.012, 0.016, -5.871], [-5.87, 1.409, -5.912], [-1.968, 1.366, -5.872], [-1.96, 2.772, -3.921], [-5.881, 2.772, -3.921], [-3.921, 4.158, -3.921], [0.0, 4.158, -3.921], [0.0, 0.0, -1.96], [-3.921, 0.0, -1.96], [-1.96, 1.386, -1.96], [-5.881, 1.386, -1.96], [-5.881, 2.772, 0.0], [-1.96, 2.772, 0.0], [0.0, 4.158, 0.0], [-3.921, 4.158, 0.0], [-3.921, 0.0, 1.96], [0.0, 0.0, 1.96], [-5.881, 1.386, 1.96], [-1.96, 1.386, 1.96], [-1.96, 2.772, 3.921], [-5.881, 2.772, 3.921], [-3.921, 4.158, 3.921], [0.0, 4.158, 3.921], [-0.003, -0.011, 5.897], [-3.925, 0.003, 5.878], [-1.959, 1.383, 5.886], [-5.886, 1.386, 5.883], [-3.921, 4.168, 7.84], [-1.973, 2.77, 7.851], [-5.88, 2.77, 7.849], [-0.008, 4.148, 7.871], [-5.908, 1.353, 9.788], [-1.964, 1.387, 9.818], [-0.018, 0.005, 9.824], [-3.928, 5.534, 9.82], [-3.953, 4.019, 11.685], [-5.984, 2.731, 11.729], [-1.803, 2.694, 11.838], [-7.801, 4.324, 11.878], [-4.816, 5.219, 13.729], [-1.246, 1.681, 13.933], [-6.569, 2.019, 13.919], [-2.211, 4.302, 14.242], [-7.147, 5.124, 14.295], [-3.5, 1.544, 14.679], [-5.062, 3.208, 15.357], [-0.791, 0.479, 16.1], [-5.524, 0.482, 16.798], [-7.686, 3.284, 16.956], [-2.94, 1.999, 16.997], [-2.736, 4.721, 17.145], [-4.915, 3.483, 18.188], [-0.87, 0.899, 18.464], [-1.816, 3.536, 19.708], [-6.769, 4.872, 19.602], [-3.774, 0.766, 19.66], [-6.687, 2.11, 19.746], [-4.693, 3.594, 20.888], [-0.794, 0.673, 21.087], [-5.819, 0.739, 22.227], [-2.832, 2.088, 22.247], [-7.667, 3.51, 22.341], [-2.755, 4.842, 22.384], [-0.897, 0.864, 23.729], [-4.8, 3.423, 23.581]]}, "structure_relaxed_in_r2scan": {"lattice_angstrom": [[0.0, 5.545, 0.0], [-7.841, 0.0, 0.0], [-2.883, -0.022, 40.84]], "species": ["Y", "Pt", "Pt", "Y", "Pt", "Pt", "Ge", "Si", "Si", "Y", "Pt", "Y", "Pt", "Ge", "Ge", "Si", "Ge", "Si", "Si", "Ge", "Si", "Ge", "Si", "Si", "Ge", "Ge", "Si", "Si", "Ge", "Ge", "Si", "Si", "Ge", "Ge", "Si", "Si", "Ge", "Ge", "Si", "Si", "Ge", "Ge", "Si", "Si", "Ge", "Ge", "Si", "Si", "Ge", "Ge", "Ge", "Si", "Si", "Ge", "Ge", "Ge", "Si", "Si", "Ge", "Si", "Si", "Ge", "Ge", "Pt", "Si", "Y", "Pt", "Si", "Pt", "Ge", "Y", "Y", "Pt", "Pt", "Pt", "Pt", "Y", "Pt", "Y", "Pt", "Pt", "Pt", "Y", "Pt", "Y", "Pt", "Pt", "Pt"], "cartesian_positions_angstrom": [[-0.982, 0.799, -16.076], [-3.734, 5.063, -16.064], [-3.937, 2.197, -15.745], [-6.688, 3.503, -15.816], [-1.587, 3.37, -14.468], [-6.026, 0.544, -14.471], [-4.239, 3.875, -13.917], [-0.295, 5.152, -13.567], [-7.757, 1.971, -13.27], [-2.86, 1.028, -12.939], [-5.532, 2.243, -12.167], [-5.94, 4.893, -11.755], [-0.847, 3.665, -11.667], [-3.319, 3.804, -11.471], [-1.761, 1.624, -9.942], [-0.242, 5.294, -9.883], [-5.974, 1.386, -9.855], [-3.815, 0.152, -9.803], [-5.883, 2.796, -7.895], [-3.859, 4.178, -7.884], [-1.937, 2.748, -7.825], [-0.023, 4.167, -7.795], [-3.926, -0.013, -5.891], [0.017, 0.016, -5.867], [-5.863, 1.411, -5.908], [-1.966, 1.363, -5.875], [-1.96, 2.772, -3.921], [-5.881, 2.772, -3.921], [-3.921, 4.158, -3.921], [0.0, 4.158, -3.921], [0.0, 0.0, -1.96], [-3.921, 0.0, -1.96], [-1.96, 1.386, -1.96], [-5.881, 1.386, -1.96], [-5.881, 2.772, 0.0], [-1.96, 2.772, 0.0], [0.0, 4.158, 0.0], [-3.921, 4.158, 0.0], [-3.921, 0.0, 1.96], [0.0, 0.0, 1.96], [-5.881, 1.386, 1.96], [-1.96, 1.386, 1.96], [-1.96, 2.772, 3.921], [-5.881, 2.772, 3.921], [-3.921, 4.158, 3.921], [0.0, 4.158, 3.921], [-0.001, -0.01, 5.9], [-3.924, 0.009, 5.876], [-1.959, 1.386, 5.886], [-5.886, 1.393, 5.888], [-3.92, 4.181, 7.839], [-1.98, 2.777, 7.846], [-5.87, 2.778, 7.856], [-0.009, 4.146, 7.872], [-5.898, 1.359, 9.789], [-1.972, 1.403, 9.815], [-0.019, 0.025, 9.811], [-3.925, 5.524, 9.835], [-3.972, 3.985, 11.689], [-6.026, 2.733, 11.73], [-1.783, 2.697, 11.838], [-7.809, 4.342, 11.846], [-4.843, 5.208, 13.743], [-1.271, 1.707, 13.981], [-6.576, 2.006, 13.926], [-2.22, 4.325, 14.188], [-7.174, 5.12, 14.272], [-3.551, 1.536, 14.653], [-5.074, 3.199, 15.405], [-0.834, 0.435, 16.076], [-5.524, 0.457, 16.822], [-7.7, 3.244, 16.868], [-2.93, 1.96, 16.98], [-2.741, 4.669, 17.155], [-4.89, 3.461, 18.233], [-0.785, 0.83, 18.405], [-1.787, 3.524, 19.684], [-6.679, 4.934, 19.642], [-3.727, 0.761, 19.641], [-6.759, 2.168, 19.762], [-4.699, 3.546, 20.914], [-0.852, 0.669, 21.029], [-5.809, 0.763, 22.177], [-2.812, 2.105, 22.243], [-7.628, 3.534, 22.318], [-2.777, 4.854, 22.371], [-0.862, 0.846, 23.663], [-4.77, 3.417, 23.619]]}}, {"contact_face": "(100)", "contact_strains_percent": [2.5, -3.3], "area_angstrom2": 87.0, "formula": "Ge51Pt41Si52Y23", "electron_barrier_eV": 0.47, "hole_barrier_eV": 0.56, "interface_energy_J_per_m2": 0.34, "rough_electron_barriers_at_the_semiconductors_upper_and_lower_faces_from_the_field_in_its_middle_eV": [0.61, 0.34], "k_mesh": [4, 2, 1], "largest_force_eV_per_angstrom": 0.083, "relaxation_settled": true, "thickest_mixed_layer_angstrom": 2.8, "contact_atoms": 64, "contact_atoms_over_3.6_angstrom_from_the_semiconductors": 35, "structure_from_the_learned_potential": {"lattice_angstrom": [[-7.841, 0.0, 0.0], [-3.921, -11.089, 0.0], [0.516, -1.43, 38.965]], "species": ["Pt", "Pt", "Pt", "Pt", "Pt", "Pt", "Y", "Y", "Y", "Si", "Pt", "Pt", "Pt", "Pt", "Pt", "Ge", "Y", "Si", "Si", "Si", "Ge", "Ge", "Si", "Ge", "Y", "Ge", "Ge", "Si", "Ge", "Si", "Si", "Si", "Ge", "Si", "Si", "Ge", "Si", "Si", "Ge", "Ge", "Ge", "Si", "Si", "Si", "Si", "Ge", "Ge", "Ge", "Ge", "Si", "Si", "Si", "Si", "Ge", "Ge", "Ge", "Ge", "Si", "Si", "Si", "Si", "Ge", "Ge", "Ge", "Ge", "Si", "Si", "Si", "Si", "Ge", "Ge", "Ge", "Ge", "Si", "Si", "Si", "Si", "Ge", "Ge", "Ge", "Ge", "Si", "Si", "Si", "Si", "Ge", "Ge", "Ge", "Ge", "Si", "Si", "Si", "Si", "Ge", "Ge", "Ge", "Ge", "Ge", "Si", "Ge", "Si", "Si", "Ge", "Si", "Ge", "Si", "Ge", "Ge", "Si", "Ge", "Si", "Ge", "Si", "Ge", "Ge", "Ge", "Si", "Si", "Pt", "Y", "Y", "Y", "Pt", "Pt", "Pt", "Pt", "Si", "Pt", "Y", "Y", "Y", "Pt", "Pt", "Pt", "Pt", "Pt", "Pt", "Y", "Y", "Y", "Pt", "Pt", "Pt", "Pt", "Pt", "Pt", "Y", "Y", "Y", "Pt", "Pt", "Pt", "Pt", "Pt", "Pt", "Y", "Y", "Y", "Pt", "Pt", "Pt", "Pt", "Pt", "Pt", "Y", "Y", "Y"], "cartesian_positions_angstrom": [[-5.997, -3.01, -15.82], [-9.647, -6.864, -15.868], [-3.839, -1.089, -15.769], [-3.782, -8.714, -15.702], [-5.87, -10.312, -15.52], [-7.995, -4.753, -15.464], [-6.684, -0.38, -14.841], [-3.411, -3.611, -14.468], [-7.095, -7.361, -14.468], [-9.884, -8.541, -14.073], [-8.083, -10.218, -13.815], [-3.606, -6.671, -13.812], [-5.755, -4.795, -13.638], [-7.561, -2.807, -13.448], [-2.066, -1.11, -13.457], [-9.129, -5.322, -13.329], [-4.901, -9.324, -12.911], [-9.896, -10.06, -12.241], [-1.732, -3.139, -12.144], [-5.669, -2.98, -12.05], [-4.085, -1.078, -12.009], [-7.773, -0.843, -11.972], [-4.916, -6.255, -11.958], [-6.902, -7.544, -11.384], [-9.825, -7.201, -11.321], [-1.842, -4.165, -9.935], [-5.966, -9.586, -9.862], [-3.978, -5.425, -9.885], [-5.879, -3.961, -9.829], [-7.645, -5.627, -9.835], [-3.832, -0.099, -9.791], [-0.09, 0.026, -9.746], [-9.75, -9.873, -9.736], [-1.945, -2.87, -7.876], [-9.782, -8.256, -7.902], [-3.939, -6.896, -7.926], [-5.879, -8.323, -7.834], [-5.9, -2.71, -7.819], [-7.796, -6.889, -7.8], [-3.87, -1.443, -7.827], [-7.904, -1.4, -7.818], [-7.837, -5.53, -5.846], [-3.926, -5.558, -5.907], [-3.905, -0.001, -5.895], [-0.004, 0.009, -5.878], [-9.794, -9.689, -5.927], [-5.87, -9.699, -5.871], [-5.878, -4.152, -5.889], [-1.963, -4.183, -5.873], [-5.881, -2.772, -3.921], [-1.96, -2.772, -3.921], [-5.881, -8.317, -3.921], [-9.802, -8.317, -3.921], [-7.841, -6.931, -3.921], [-3.921, -6.931, -3.921], [-3.921, -1.386, -3.921], [-7.841, -1.386, -3.921], [-3.921, 0.0, -1.96], [0.0, 0.0, -1.96], [-3.921, -5.545, -1.96], [-7.841, -5.545, -1.96], [-5.881, -4.158, -1.96], [-1.96, -4.158, -1.96], [-5.881, -9.703, -1.96], [-9.802, -9.703, -1.96], [-5.881, -8.317, 0.0], [-9.802, -8.317, 0.0], [-1.96, -2.772, 0.0], [-5.881, -2.772, 0.0], [-3.921, -1.386, 0.0], [-7.841, -1.386, 0.0], [-3.921, -6.931, 0.0], [-7.841, -6.931, 0.0], [-3.921, -5.545, 1.96], [-7.841, -5.545, 1.96], [0.0, 0.0, 1.96], [-3.921, 0.0, 1.96], [-5.881, -9.703, 1.96], [-9.802, -9.703, 1.96], [-1.96, -4.158, 1.96], [-5.881, -4.158, 1.96], [-1.96, -2.772, 3.921], [-5.881, -2.772, 3.921], [-9.802, -8.317, 3.921], [-5.881, -8.317, 3.921], [-3.921, -6.931, 3.921], [-7.841, -6.931, 3.921], [-7.841, -1.386, 3.921], [-3.921, -1.386, 3.921], [-0.013, -0.008, 5.868], [-3.939, -0.042, 5.938], [-7.83, -5.517, 5.849], [-3.919, -5.54, 5.891], [-1.958, -4.128, 5.929], [-5.866, -4.146, 5.882], [-9.814, -9.728, 5.856], [-5.898, -9.736, 5.875], [-7.811, -6.992, 7.714], [-5.901, -2.764, 7.854], [-3.968, -6.94, 7.845], [-1.956, -2.714, 7.919], [-9.816, -8.291, 7.76], [-7.821, -1.334, 7.852], [-5.871, -8.399, 7.86], [-3.934, -1.35, 7.992], [-7.97, -5.687, 9.678], [-6.083, -4.079, 9.849], [-2.016, -4.209, 9.795], [-4.04, -5.48, 9.773], [-9.658, -9.526, 9.774], [-7.684, -0.016, 9.876], [-5.807, -9.72, 9.902], [-7.87, -11.104, 10.071], [-8.589, -7.4, 11.323], [-6.959, -1.917, 11.384], [-3.639, -6.592, 11.843], [-5.5, -8.429, 11.96], [-1.707, -4.023, 12.207], [-4.765, -0.903, 12.125], [-1.859, -1.108, 12.218], [-6.434, -5.31, 12.5], [-10.29, -9.382, 12.68], [-9.222, -6.084, 13.456], [-3.694, -4.528, 13.483], [-7.341, -8.08, 13.387], [-5.172, -9.874, 13.802], [-5.091, -2.597, 13.877], [-7.033, -1.052, 13.823], [-8.407, -3.444, 14.756], [-8.02, -10.875, 14.704], [-4.419, -7.193, 14.658], [-5.636, -4.382, 15.443], [-9.365, -8.174, 15.32], [-1.426, -0.788, 15.552], [-3.469, -2.636, 15.66], [-7.348, -6.44, 15.603], [-11.1, -10.18, 15.7], [-2.377, -5.44, 16.526], [-6.237, -1.657, 16.679], [-6.257, -9.008, 16.665], [-5.293, -6.216, 17.469], [-1.427, -2.61, 17.545], [-9.09, -9.815, 17.487], [-3.34, -8.113, 17.397], [-7.398, -4.533, 17.506], [-3.321, -0.704, 17.568], [-4.28, -3.552, 18.466], [-4.328, -10.927, 18.488], [-8.228, -7.18, 18.523], [-5.202, -8.135, 19.404], [-9.21, -4.358, 19.552], [-5.37, -0.6, 19.436], [-3.281, -6.254, 19.353], [-7.168, -2.613, 19.339], [-7.236, -9.909, 19.505], [-6.271, -5.333, 20.421], [-2.325, -1.707, 20.384], [-10.21, -9.074, 20.357], [-9.164, -6.369, 21.282], [-5.175, -2.582, 21.213], [-5.206, -10.027, 21.345], [-7.005, -8.001, 21.445], [-3.34, -4.569, 21.45], [-7.347, -0.966, 21.414], [-8.41, -3.597, 22.446], [-8.106, -10.86, 22.216], [-4.285, -7.275, 22.368]]}, "structure_relaxed_in_r2scan": {"lattice_angstrom": [[-7.841, 0.0, 0.0], [-3.921, -11.089, 0.0], [0.552, -1.443, 38.953]], "species": ["Pt", "Pt", "Pt", "Pt", "Pt", "Pt", "Y", "Y", "Y", "Si", "Pt", "Pt", "Pt", "Pt", "Pt", "Ge", "Y", "Si", "Si", "Si", "Ge", "Ge", "Si", "Ge", "Y", "Ge", "Ge", "Si", "Ge", "Si", "Si", "Si", "Ge", "Si", "Si", "Ge", "Si", "Si", "Ge", "Ge", "Ge", "Si", "Si", "Si", "Si", "Ge", "Ge", "Ge", "Ge", "Si", "Si", "Si", "Si", "Ge", "Ge", "Ge", "Ge", "Si", "Si", "Si", "Si", "Ge", "Ge", "Ge", "Ge", "Si", "Si", "Si", "Si", "Ge", "Ge", "Ge", "Ge", "Si", "Si", "Si", "Si", "Ge", "Ge", "Ge", "Ge", "Si", "Si", "Si", "Si", "Ge", "Ge", "Ge", "Ge", "Si", "Si", "Si", "Si", "Ge", "Ge", "Ge", "Ge", "Ge", "Si", "Ge", "Si", "Si", "Ge", "Si", "Ge", "Si", "Ge", "Ge", "Si", "Ge", "Si", "Ge", "Si", "Ge", "Ge", "Ge", "Si", "Si", "Pt", "Y", "Y", "Y", "Pt", "Pt", "Pt", "Pt", "Si", "Pt", "Y", "Y", "Y", "Pt", "Pt", "Pt", "Pt", "Pt", "Pt", "Y", "Y", "Y", "Pt", "Pt", "Pt", "Pt", "Pt", "Pt", "Y", "Y", "Y", "Pt", "Pt", "Pt", "Pt", "Pt", "Pt", "Y", "Y", "Y", "Pt", "Pt", "Pt", "Pt", "Pt", "Pt", "Y", "Y", "Y"], "cartesian_positions_angstrom": [[-5.984, -3.013, -15.8], [-9.657, -6.885, -15.854], [-3.861, -1.108, -15.72], [-3.845, -8.693, -15.698], [-5.934, -10.314, -15.508], [-8.001, -4.735, -15.484], [-6.732, -0.381, -14.882], [-3.367, -3.685, -14.465], [-7.07, -7.378, -14.561], [-9.931, -8.572, -14.097], [-8.145, -10.243, -13.776], [-3.606, -6.708, -13.744], [-5.757, -4.81, -13.654], [-7.551, -2.794, -13.454], [-2.054, -1.164, -13.475], [-9.019, -5.32, -13.293], [-4.959, -9.341, -12.914], [-9.94, -10.088, -12.24], [-1.702, -3.168, -12.143], [-5.652, -2.972, -12.056], [-4.061, -1.089, -12.009], [-7.788, -0.838, -11.981], [-4.927, -6.234, -11.945], [-6.917, -7.486, -11.376], [-9.867, -7.203, -11.331], [-1.863, -4.16, -9.937], [-5.941, -9.58, -9.891], [-4.004, -5.404, -9.856], [-5.888, -3.915, -9.828], [-7.638, -5.59, -9.838], [-3.822, -0.091, -9.792], [-0.073, -0.004, -9.733], [-9.754, -9.879, -9.743], [-1.943, -2.864, -7.85], [-9.768, -8.258, -7.909], [-3.936, -6.901, -7.924], [-5.877, -8.328, -7.851], [-5.894, -2.704, -7.792], [-7.785, -6.881, -7.819], [-3.867, -1.431, -7.824], [-7.897, -1.401, -7.794], [-7.833, -5.537, -5.852], [-3.92, -5.56, -5.903], [-3.897, 0.002, -5.893], [-0.007, 0.016, -5.872], [-9.792, -9.688, -5.927], [-5.871, -9.686, -5.877], [-5.875, -4.155, -5.881], [-1.96, -4.186, -5.867], [-5.881, -2.772, -3.921], [-1.96, -2.772, -3.921], [-5.881, -8.317, -3.921], [-9.802, -8.317, -3.921], [-7.841, -6.931, -3.921], [-3.921, -6.931, -3.921], [-3.921, -1.386, -3.921], [-7.841, -1.386, -3.921], [-3.921, 0.0, -1.96], [0.0, 0.0, -1.96], [-3.921, -5.545, -1.96], [-7.841, -5.545, -1.96], [-5.881, -4.158, -1.96], [-1.96, -4.158, -1.96], [-5.881, -9.703, -1.96], [-9.802, -9.703, -1.96], [-5.881, -8.317, 0.0], [-9.802, -8.317, 0.0], [-1.96, -2.772, 0.0], [-5.881, -2.772, 0.0], [-3.921, -1.386, 0.0], [-7.841, -1.386, 0.0], [-3.921, -6.931, 0.0], [-7.841, -6.931, 0.0], [-3.921, -5.545, 1.96], [-7.841, -5.545, 1.96], [0.0, 0.0, 1.96], [-3.921, 0.0, 1.96], [-5.881, -9.703, 1.96], [-9.802, -9.703, 1.96], [-1.96, -4.158, 1.96], [-5.881, -4.158, 1.96], [-1.96, -2.772, 3.921], [-5.881, -2.772, 3.921], [-9.802, -8.317, 3.921], [-5.881, -8.317, 3.921], [-3.921, -6.931, 3.921], [-7.841, -6.931, 3.921], [-7.841, -1.386, 3.921], [-3.921, -1.386, 3.921], [-0.004, -0.003, 5.858], [-3.93, -0.036, 5.935], [-7.831, -5.517, 5.849], [-3.924, -5.541, 5.89], [-1.966, -4.131, 5.927], [-5.867, -4.142, 5.882], [-9.807, -9.721, 5.859], [-5.889, -9.737, 5.87], [-7.799, -7.004, 7.704], [-5.897, -2.756, 7.851], [-3.963, -6.931, 7.85], [-1.95, -2.719, 7.915], [-9.815, -8.288, 7.769], [-7.827, -1.336, 7.835], [-5.857, -8.404, 7.85], [-3.927, -1.34, 8.004], [-7.919, -5.714, 9.67], [-6.037, -4.07, 9.858], [-1.96, -4.228, 9.79], [-3.984, -5.494, 9.788], [-9.689, -9.515, 9.792], [-7.702, -0.028, 9.856], [-5.801, -9.702, 9.915], [-7.88, -11.08, 10.079], [-8.536, -7.407, 11.339], [-6.928, -1.919, 11.371], [-3.637, -6.569, 11.882], [-5.481, -8.389, 11.968], [-1.732, -4.015, 12.207], [-4.721, -0.929, 12.128], [-1.821, -1.125, 12.233], [-6.432, -5.287, 12.496], [-10.269, -9.369, 12.687], [-9.217, -6.072, 13.449], [-3.693, -4.506, 13.517], [-7.319, -8.091, 13.415], [-5.18, -9.875, 13.776], [-5.08, -2.595, 13.915], [-7.004, -1.052, 13.807], [-8.44, -3.435, 14.743], [-8.024, -10.867, 14.708], [-4.417, -7.176, 14.676], [-5.657, -4.366, 15.444], [-9.376, -8.166, 15.312], [-1.445, -0.788, 15.544], [-3.464, -2.659, 15.693], [-7.338, -6.466, 15.604], [-11.106, -10.206, 15.681], [-2.356, -5.445, 16.517], [-6.261, -1.652, 16.688], [-6.274, -9.007, 16.66], [-5.289, -6.197, 17.466], [-1.385, -2.581, 17.555], [-9.1, -9.809, 17.475], [-3.36, -8.129, 17.37], [-7.418, -4.553, 17.485], [-3.335, -0.712, 17.565], [-4.271, -3.548, 18.45], [-4.346, -10.912, 18.5], [-8.242, -7.178, 18.548], [-5.207, -8.145, 19.392], [-9.212, -4.36, 19.548], [-5.398, -0.594, 19.434], [-3.277, -6.27, 19.335], [-7.148, -2.645, 19.353], [-7.254, -9.92, 19.502], [-6.237, -5.342, 20.418], [-2.345, -1.703, 20.389], [-10.233, -9.071, 20.369], [-9.222, -6.383, 21.298], [-5.202, -2.555, 21.252], [-5.239, -10.011, 21.367], [-7.027, -7.978, 21.414], [-3.357, -4.53, 21.4], [-7.4, -0.963, 21.41], [-8.424, -3.629, 22.411], [-8.113, -10.864, 22.186], [-4.263, -7.263, 22.378]]}}], "notes_on_the_results": {"notes": ["in all of its cells the two crystals have mixed, so the interface isn't abrupt: the barrier there is that of the mixed layer found, and not of the contact's own crystal and face, and the interface energy includes the heat of that reaction, as far as this thin cell and short search let it go", "the search could add or remove atoms at the chemical potentials given, as if from a reservoir, and the interface energy includes what that gained; had the two crystals been their only source, with pure elements left over, the same cells would give 0.43 J/m², or less if those elements reacted in turn"]}, "run_times": ["structure search with the learned potential PET-MAD, 4 runs (85 to 178 atoms): 244 to 987 s each on 16 vCPUs (AMD EPYC, Intel Xeon).", "r²SCAN relaxation in our DFT code, 2 runs (88 to 167 atoms): 53 to 183 s each on 16 vCPUs (AMD EPYC).", "r²SCAN single point in our DFT code (88 atoms): 310 s on 16 vCPUs (AMD EPYC).", "r²SCAN single point in our DFT code (167 atoms): 213 s on 16 vCPUs (AMD EPYC)."]}